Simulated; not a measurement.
{"formula": "YAlF6", "space_group": "Fm-3m", "property": "point defect", "of": {"defect": "Mg on Al's site"}, "method": {"name": "r²SCAN supercell at one k-point, searched from several starting structures in PBEsol, corrected for its size, and set against HSE06's band edges", "program": "VASP 6.6.1, with our DFT code for the band edges and the permittivity, and pydefect 0.10.1 for the correction", "known_error": "Twenty-four acceptors' levels were 0.26 eV from measured ones on average, and mostly too deep; formation energies were 0.5 eV off for Schottky and Frenkel pairs, nearly all in halides, and a like calculation of neutral oxygen vacancies was 0.8 eV off."}, "notes": ["Only the nearest neighbours are listed, so longer bonds may be left out.", "The remaining notes are on the crystal's structure and ground state.", "The gap of a halide in r²SCAN is typically 25 to 35% too narrow, by our tests."], "caution": "Some of these results are doubtful; see the notes after them.", "structure": {"cell": {"a": 7.949}, "sites": [["Y", "4a", 0, 0, 0], ["Al", "4b", 0.5, 0.5, 0.5], ["F", "24e", 0.273, 0, 0]], "relaxed_in": "r²SCAN", "starting_structure": "a calculated one from the Alexandria database"}, "values": {"stable_charges": null, "transition_levels": null, "formation_energy_with_fermi_level_at_valence_band_top_eV": null, "formation_energy_with_fermi_level_in_mid_gap_eV": null}, "ground_state": {"method": "r²SCAN", "program": "our DFT code", "energy_above_hull_meV_per_atom": 43, "magnetic_order": "none"}, "notes_on_the_results": {"notes": ["Charges from +3 to −1 were calculated, in a supercell of 48 atoms whose images lie 9.7 Å apart. There, at one mean-value k-point, away from Γ, VASP relaxed 16 defect structures with PBEsol, and then, with r²SCAN, the best at each charge that the defect held. A relaxation stops, often at its first step in the second functional, once it is predicted to gain under 4 meV more in the first or 8 meV in the second, and that gain is counted. One that runs out of steps may have up to 50 meV left. The size correction (after Kumagai and Oba) uses a static permittivity of 5.1.", "The band edges are HSE06's, by our DFT code, 9.6 eV apart. Aligned by the mean electrostatic potential, HSE06's valence-band top lies 1.11 eV below r²SCAN's, and its conduction-band bottom 0.27 eV above r²SCAN's, whose gap is 8.18 eV with the supercell's settings. Unless it is said below, a deep level stays put while those edges move, so its depth changes by that edge's shift.", "The defect's levels aren't settled, since at a charge of +1 a run didn't finish or didn't settle.", "The study goes on without counting those runs of the defect, so none of the numbers below is settled. As the Fermi level rises through the gap, the defect's charge goes from 0 to −1. (0/−1) lies 2.98 eV above the valence-band top and 6.58 eV below the conduction-band bottom: its hole traps itself on a pair of F that were 2.72 Å apart. That comes from the closed shell's own orbital, counted from the band edge, which avoids the self-interaction that spreads such a carrier. This level moves with that edge, so HSE06's shift is no part of its depth. A missing state could only deepen the acceptor level.", "At a charge of −1, it has 6 F at 1.92 Å, where Al had 6 F at 1.80 Å. At a charge of 0 the defect has the trapped hole. It is shared by two F, which close from 2.72 to 1.99 Å and hold 48% and 44% of its orbital.", "Formation energy, not settled: −0.42 eV with the Fermi level in mid-gap (1.38 eV at the valence-band top and −5.20 eV at the conduction-band bottom), under the conditions of growth that favour the defect most, with chemical potentials, counted from the elements at 0 K, of −9.33 eV for Mg and −12.21 eV for Al, in equilibrium with F₂ gas at 1000 K and 1 bar, solid AlF₃ from the Materials Project and solid MgF₂ from the Materials Project. Where the energy is below zero, the defect would form until it had moved the Fermi level. These energies put the crystal 43 meV per atom above its competing phases of other formulas, so it is taken as level with them, which narrows the chemical potentials' range or fixes them.", "At a charge of 0 the defect can capture an electron from the conduction-band bottom, which frees 6.58 eV. Its luminescence isn't settled, since its levels aren't, so these numbers are only for information. The atoms then move, by 5.4 amu^½ Å in mass-weighted distance, and give 2.61 eV to phonons, so the emission peaks at 3.97 eV. Of that relaxation, 0.71 eV is the correction for the cell's size, mostly for the ions' polarisation beyond it. The motion and its forces are only those within the cell. By the forces that set off that motion, the phonons' mean energy is 62 meV, and so the Huang–Rhys factor is 42. That makes the band 0.94 eV wide at half its height in the cold, and 1.04 eV at 300 K. The two states' parabolas cross 1.5 eV up, which is the classical barrier to capture without light. Any error in HSE06's gap passes into these energies.", "At a charge of +1 at least one starting structure didn't settle, or rearranged the whole cell, and is left out."]}, "run_times": {"this_property": ["Our DFT code, r²SCAN single point (8 atoms, 4×4×4 k-mesh): 6 s on 4 vCPUs (Intel Xeon).", "Our DFT code, HSE06 single point (8 atoms, 4×4×4 k-mesh): 13 s on 16 vCPUs (Intel Xeon).", "Our DFT code, r²SCAN single point with band energies (8 atoms, 5×5×5 k-mesh, bands at 4 k-points): 6 s on 4 vCPUs (Intel Xeon).", "Our DFT code, r²SCAN DFPT Γ-point phonons, permittivity and Born charges with their ground state (8 atoms, 4×4×4 k-mesh, further k-points of its own for the field's response): 30 s on 4 vCPUs (Intel Xeon).", "pydefect, finite-size charge corrections, 22 runs: 1 to 3 s each on 4 vCPUs (AMD EPYC), summing to 44 s.", "Its runs, timed or not, include those on the perfect crystal, and any on an element, but not those behind its hull of competing phases."]}}